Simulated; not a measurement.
{"material": "amorphous Ge₃₆Se₃₆Te₂₈", "nominal_atomic_percent": {"Ge": 36.0, "Se": 36.0, "Te": 28.0}, "how_its_cells_were_made": "A learned potential (a NEP) cooled 6 melts of about 100 atoms (starting temperature 1200 K) at 0.7 K/ps, under 0.3 GPa, and another, PET-MAD, annealed them. VASP, in r²SCAN+rVV10 without spin, then relaxed each glass's atoms and volume at 0 K. The melts were cooled under a load, which was chosen to bring six trial glasses near their measured densities. So fast a quench leaves more disorder than a real glass has, and the composition may really crystallise or unmix.", "cell": "Number 6 of 6. One cell's values scatter about the glass's.", "atoms_in_the_cell": {"Ge": 36, "Se": 36, "Te": 28}, "structure": {"method": "A learned potential's quench, last relaxed in r²SCAN+rVV10 by our DFT code.", "cubic_cell_side_angstrom": 14.533, "positions_angstrom": {"Ge": [[7.34, 11.99, 8.11], [13.62, 1.43, 2.74], [3.38, 8.34, 13.5], [10.21, 9.23, 12.18], [0.29, 8.33, 3.1], [13.48, 0.31, 6.44], [2.0, 0.66, 8.53], [14.21, 6.81, 14.46], [3.46, 0.35, 14.47], [12.84, 9.29, 1.86], [6.37, 12.09, 13.83], [7.81, 12.3, 11.83], [10.23, 12.58, 8.57], [0.34, 10.96, 13.99], [2.58, 2.01, 3.05], [5.75, 6.38, 0.65], [6.05, 10.16, 2.68], [4.24, 5.72, 11.48], [3.78, 6.94, 6.42], [9.96, 0.61, 11.23], [8.55, 14.16, 5.33], [8.69, 4.93, 2.78], [5.96, 14.11, 3.32], [11.94, 8.64, 9.51], [6.32, 8.51, 9.8], [13.46, 10.79, 7.16], [1.72, 13.64, 1.2], [3.1, 3.95, 8.56], [2.71, 12.98, 11.64], [1.14, 7.69, 6.37], [13.95, 3.15, 8.65], [8.26, 5.5, 6.18], [6.09, 8.35, 6.25], [9.54, 8.11, 3.75], [12.23, 3.95, 12.15], [8.98, 3.1, 13.86]], "Se": [[1.3, 6.7, 1.66], [4.05, 1.79, 8.33], [12.39, 4.64, 9.81], [0.36, 1.49, 10.08], [14.21, 0.23, 0.72], [3.62, 5.75, 13.8], [10.34, 4.98, 13.18], [10.22, 12.71, 6.08], [12.16, 10.4, 11.02], [9.95, 13.09, 12.49], [0.54, 3.11, 3.59], [2.63, 4.12, 10.88], [12.65, 14.35, 4.25], [7.36, 10.38, 0.65], [4.72, 11.95, 3.28], [13.71, 7.23, 4.86], [4.87, 5.4, 8.01], [12.45, 2.38, 6.98], [12.72, 11.16, 0.37], [0.44, 12.72, 12.4], [1.91, 11.26, 1.21], [8.23, 10.23, 10.77], [2.39, 14.19, 3.4], [6.8, 5.55, 4.35], [11.46, 9.48, 7.31], [1.3, 0.59, 6.29], [3.05, 2.52, 0.75], [8.29, 13.34, 3.11], [3.32, 0.68, 12.13], [7.85, 7.37, 7.64], [8.79, 7.25, 1.71], [10.03, 0.52, 8.91], [12.05, 7.33, 0.7], [1.09, 4.28, 7.34], [10.27, 7.33, 10.5], [5.44, 10.12, 7.94]], "Te": [[6.97, 7.65, 13.14], [7.87, 2.0, 11.79], [2.69, 12.76, 9.05], [6.83, 5.54, 11.34], [6.02, 14.45, 0.43], [0.64, 8.64, 12.73], [0.85, 9.61, 8.55], [10.58, 6.2, 5.24], [6.26, 13.95, 6.5], [4.45, 8.14, 2.7], [14.45, 4.46, 13.43], [14.43, 11.41, 4.9], [13.08, 13.06, 8.45], [12.17, 1.4, 12.4], [14.11, 7.18, 9.21], [6.93, 3.93, 0.79], [11.81, 3.16, 2.03], [6.42, 13.58, 10.11], [9.3, 2.14, 5.09], [9.83, 1.45, 1.23], [2.23, 9.54, 4.44], [8.5, 3.27, 7.48], [11.08, 10.16, 3.51], [3.6, 8.11, 10.68], [3.11, 5.34, 4.38], [4.55, 2.99, 4.42], [7.77, 9.9, 4.75], [4.28, 11.14, 12.55]]}}, "density": {"method": "The volume that VASP's r²SCAN+rVV10 gave after the learned potential's quench.", "known_error": "It was about 4% under the measured density in 32 chalcogenide glasses and films.", "g_per_cm3": 4.89}, "thermal_conductivity": {"method": "Calculated by the harmonic theory of Allen and Feldman, in r²SCAN+rVV10 without spin, by our plane-wave PAW DFT code. That relaxed the cell's atoms again at its volume, to 0.003 eV/Å, and found its force constants by perturbation theory, at 300 eV and Γ. They were interpolated to 4×4×4 wavevectors, with the long-ranged forces of the Born charges. A mode's diffusivity sums its couplings to the others by the heat flux, and we gave that sum's delta function a Gaussian's standard deviation of 0.35 meV, which is four spacings of the lower half of the modes. The modes have Bose–Einstein statistics, and the structure is frozen at every temperature. Anharmonicity, the long free paths of sound waves, any electrons' heat and a film's interfaces are left out.", "known_error": "It usually reads low, and it failed its check on changes. For about 35 chalcogenide glasses and films at room temperature, it gave a median of about 0.75 of the measured value, and 0.6 to 1.15 for eight in ten. Most bulk selenides read about 0.7, as did Ge₂Sb₂Te₅, the best-measured film, while one laboratory's films and two Te-rich glasses mostly read high. It followed the changes among bulk Ge–Ga–Se glasses, but among like tellurides it did worse than assuming none. Other temperatures are unchecked, and many such glasses soften or crystallise below 600 K.", "at_300_k_w_per_m_k": 0.153, "along_x_y_and_z_at_300_k_w_per_m_k": [0.147, 0.157, 0.155], "by_temperature_w_per_m_k": {"100 K": 0.14, "150 K": 0.148, "200 K": 0.151, "250 K": 0.152, "300 K": 0.153, "400 K": 0.154, "500 K": 0.154, "600 K": 0.155}}, "dielectric_response": {"method": "Perturbation theory in r²SCAN+rVV10 by our DFT code, on one shifted k-point, with the ions' part from the harmonic modes at Γ. One soft mode can dominate that part in a cell.", "known_error": "These weren't checked against measurements, and defect levels in a quenched cell's gap can inflate them. In 99 chalcogenide cells the electronic constant was a median 6% above that of a method in VASP, and the static one 9%. In this cell, the program warned that the k-points may be too few for this response.", "electronic_dielectric_constant": 10.9, "static_dielectric_constant": 18.4, "mean_born_charges_e": {"Ge": 2.4, "Se": -1.69, "Te": -0.91}}, "run_times": ["r²SCAN+rVV10 relaxation, perturbation theory with a field and Allen–Feldman sums in our DFT code (100 atoms): 1,097 s on 16 vCPUs (AMD EPYC)."]}